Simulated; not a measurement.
{"series": "Crystals in Pm-3m with 1 Sn and 3 X in the primitive cell: Hall coefficients", "what_changes": "the element X, and at times its site or the structure's type", "about": "These values are gathered from the members' own records, and the series may have further members that aren't given here. A pair of members is compared in the methods that have both. The methods disagree on it if two put it in opposite orders, each by more than any stated margin, and it's otherwise too close to tell if one is within that margin. Signs are counted likewise. A percentage is null where the mean size is within the margin. Agreement between methods doesn't show that they're right.", "quantities": [{"quantity": "the mean weak-field Hall coefficient at 295 K, for equal mean free paths, in 1e-10 m³/C", "methods_and_checks": ["Plane-wave PAW DFT, on perfect crystals at zero pressure, some of which may really be disordered, or stable only at another pressure or temperature. The main method is r²SCAN. Every method takes the main one's 0 K lattice. The transport is semiclassical, and the scattering isn't calculated: all states are assumed to have equal paths. The mean is a third of the Hall tensor's trace, and is negative for electrons. Our Hall coefficients missed their lab check, which was fixed beforehand for equal paths. In 15 nonmagnetic compounds at room temperature, two of them silicides and none an aluminide, the main method's differed from the measured ones by a median 59%, with one sign wrong, and 5 of 14 elements' signs were wrong too. For equal times the compounds' differed by 57%, with no sign wrong. With the phonons' own scattering they differed by 39%, with no sign wrong, in the 14 that gave a value. Most of the measurements are of films or were read off figures, and three doubtful ones were left out. Other studies of three of our worst misses, which we looked for only afterwards, differ from those used by up to tenfold and lie nearer to ours, so these figures may overstate our errors up to twofold."], "members": [{"member": "Ni3Sn (Pm-3m)", "note": "In HSE06 the program warned of a possible lower state, with a gap or unpaired spins, though true metals can get that warning too. None was searched for. The mean Hall coefficient's sign depends on the scattering: r²SCAN's for equal paths is the opposite of that for equal times and the phonons' own scattering in r²SCAN, PBEsol and RPBE, and so may be wrong. In r²SCAN its bands' parts of the mean Hall coefficient for equal paths nearly cancel, so unequal scattering could change even its sign.", "r²SCAN": 3.21, "PBEsol": 5.74, "LAK": 1.18, "HSE06": 15.5, "r²SCAN with spin–orbit coupling": 5.28}, {"member": "Pd3Sn (Pm-3m)", "r²SCAN": 45.7, "PBEsol": 47.3, "LAK": 30.8, "HSE06": 31.5, "r²SCAN with spin–orbit coupling": 44.0}, {"member": "Pt3Sn (Pm-3m)", "note": "Its lattice has imaginary harmonic phonons at 295 K in r²SCAN, PBEsol and RPBE, of up to 2.2i meV. Whether the real crystal keeps this structure wasn't calculated. In PBEsol the program warned that its phonons hadn't converged with their meshes. The mean Hall coefficient's sign depends on the scattering: r²SCAN's for equal paths is the opposite of that for equal times, and so may be wrong. In r²SCAN its bands' parts of the mean Hall coefficient for equal paths nearly cancel, so unequal scattering could change even its sign.", "r²SCAN": 2.97, "PBEsol": 2.78, "LAK": 3.1, "HSE06": 4.05, "r²SCAN with spin–orbit coupling": 14.3}], "agreement": {"margin": 0.05, "all methods": {"on_each_member's_sign": {"agree": 3, "disagree": 0}, "on_each_pair's_order": {"agree": 2, "disagree": 1}}, "PBEsol against r²SCAN": {"on_each_member's_sign": {"agree": 3, "disagree": 0}, "on_each_pair's_order": {"agree": 3, "disagree": 0}, "mean_difference": 1.31, "mean_absolute_difference_as_percent_of_the_mean_size": 8.3, "mean_absolute_difference_in_changes_between_members_as_percent_of_their_mean_size": 6.4}, "LAK against r²SCAN": {"on_each_member's_sign": {"agree": 3, "disagree": 0}, "on_each_pair's_order": {"agree": 2, "disagree": 1}, "mean_difference": -5.6, "mean_absolute_difference_as_percent_of_the_mean_size": 32.9, "mean_absolute_difference_in_changes_between_members_as_percent_of_their_mean_size": 35.2}, "HSE06 against r²SCAN": {"on_each_member's_sign": {"agree": 3, "disagree": 0}, "on_each_pair's_order": {"agree": 3, "disagree": 0}, "mean_difference": -0.277, "mean_absolute_difference_as_percent_of_the_mean_size": 53.1, "mean_absolute_difference_in_changes_between_members_as_percent_of_their_mean_size": 62.0}, "r²SCAN with spin–orbit coupling against r²SCAN": {"on_each_member's_sign": {"agree": 3, "disagree": 0}, "on_each_pair's_order": {"agree": 2, "disagree": 1}, "mean_difference": 3.9, "mean_absolute_difference_as_percent_of_the_mean_size": 29.1, "mean_absolute_difference_in_changes_between_members_as_percent_of_their_mean_size": 30.5}}}, {"quantity": "the mean weak-field Hall coefficient at 295 K, for equal relaxation times, in 1e-10 m³/C", "methods_and_checks": ["Plane-wave PAW DFT, on perfect crystals at zero pressure, some of which may really be disordered, or stable only at another pressure or temperature. The main method is r²SCAN. Every method takes the main one's 0 K lattice. The transport is semiclassical, and the scattering isn't calculated: all states are assumed to have equal times. The mean is a third of the Hall tensor's trace, and is negative for electrons. Our Hall coefficients missed their lab check, which was fixed beforehand for equal paths. In 15 nonmagnetic compounds at room temperature, two of them silicides and none an aluminide, the main method's differed from the measured ones by a median 59%, with one sign wrong, and 5 of 14 elements' signs were wrong too. For equal times the compounds' differed by 57%, with no sign wrong. With the phonons' own scattering they differed by 39%, with no sign wrong, in the 14 that gave a value. Most of the measurements are of films or were read off figures, and three doubtful ones were left out. Other studies of three of our worst misses, which we looked for only afterwards, differ from those used by up to tenfold and lie nearer to ours, so these figures may overstate our errors up to twofold."], "members": [{"member": "Ni3Sn (Pm-3m)", "note": "In HSE06 the program warned of a possible lower state, with a gap or unpaired spins, though true metals can get that warning too. None was searched for. The mean Hall coefficient's sign depends on the scattering: r²SCAN's for equal paths is the opposite of that for equal times and the phonons' own scattering in r²SCAN, PBEsol and RPBE, and so may be wrong. In r²SCAN its bands' parts of the mean Hall coefficient for equal paths nearly cancel, so unequal scattering could change even its sign.", "r²SCAN": -10.4, "PBEsol": -7.57, "LAK": -10.8, "HSE06": 18.3, "r²SCAN with spin–orbit coupling": -7.41}, {"member": "Pd3Sn (Pm-3m)", "r²SCAN": 39.1, "PBEsol": 51.2, "LAK": 25.5, "HSE06": 24.8, "r²SCAN with spin–orbit coupling": 40.6}, {"member": "Pt3Sn (Pm-3m)", "note": "Its lattice has imaginary harmonic phonons at 295 K in r²SCAN, PBEsol and RPBE, of up to 2.2i meV. Whether the real crystal keeps this structure wasn't calculated. In PBEsol the program warned that its phonons hadn't converged with their meshes. The mean Hall coefficient's sign depends on the scattering: r²SCAN's for equal paths is the opposite of that for equal times, and so may be wrong. In r²SCAN its bands' parts of the mean Hall coefficient for equal paths nearly cancel, so unequal scattering could change even its sign.", "r²SCAN": -6.21, "PBEsol": -5.61, "LAK": -6.69, "HSE06": -9.18, "r²SCAN with spin–orbit coupling": 3.96}], "agreement": {"margin": 0.05, "all methods": {"on_each_member's_sign": {"agree": 1, "disagree": 2}, "on_each_pair's_order": {"agree": 2, "disagree": 1}}, "PBEsol against r²SCAN": {"on_each_member's_sign": {"agree": 3, "disagree": 0}, "on_each_pair's_order": {"agree": 3, "disagree": 0}, "mean_difference": 5.18, "mean_absolute_difference_as_percent_of_the_mean_size": 27.9, "mean_absolute_difference_in_changes_between_members_as_percent_of_their_mean_size": 23.2}, "LAK against r²SCAN": {"on_each_member's_sign": {"agree": 3, "disagree": 0}, "on_each_pair's_order": {"agree": 3, "disagree": 0}, "mean_difference": -4.83, "mean_absolute_difference_as_percent_of_the_mean_size": 26.0, "mean_absolute_difference_in_changes_between_members_as_percent_of_their_mean_size": 26.7}, "HSE06 against r²SCAN": {"on_each_member's_sign": {"agree": 2, "disagree": 1}, "on_each_pair's_order": {"agree": 2, "disagree": 1}, "mean_difference": 3.81, "mean_absolute_difference_as_percent_of_the_mean_size": 82.5, "mean_absolute_difference_in_changes_between_members_as_percent_of_their_mean_size": 86.9}, "r²SCAN with spin–orbit coupling against r²SCAN": {"on_each_member's_sign": {"agree": 2, "disagree": 1}, "on_each_pair's_order": {"agree": 3, "disagree": 0}, "mean_difference": 4.89, "mean_absolute_difference_as_percent_of_the_mean_size": 26.3, "mean_absolute_difference_in_changes_between_members_as_percent_of_their_mean_size": 17.5}}}, {"quantity": "the mean weak-field Hall coefficient at 295 K, for the phonons' own scattering, in 1e-10 m³/C", "methods_and_checks": ["Plane-wave PAW DFT, on perfect crystals at zero pressure, some of which may really be disordered, or stable only at another pressure or temperature. The main method is r²SCAN. The linearised Boltzmann equation was solved at 295 K, at each functional's own 0 K lattice and without spin–orbit coupling, with harmonic phonons and their couplings from density-functional perturbation theory. It leaves out thermal expansion, anharmonicity, defects and all other scattering. The mean is a third of the Hall tensor's trace, and is negative for electrons. Our Hall coefficients missed their lab check, which was fixed beforehand for equal paths. In 15 nonmagnetic compounds at room temperature, two of them silicides and none an aluminide, the main method's differed from the measured ones by a median 59%, with one sign wrong, and 5 of 14 elements' signs were wrong too. For equal times the compounds' differed by 57%, with no sign wrong. With the phonons' own scattering they differed by 39%, with no sign wrong, in the 14 that gave a value. Most of the measurements are of films or were read off figures, and three doubtful ones were left out. Other studies of three of our worst misses, which we looked for only afterwards, differ from those used by up to tenfold and lie nearer to ours, so these figures may overstate our errors up to twofold."], "members": [{"member": "Ni3Sn (Pm-3m)", "note": "In HSE06 the program warned of a possible lower state, with a gap or unpaired spins, though true metals can get that warning too. None was searched for.", "r²SCAN": -20.5, "PBEsol": -22.6, "RPBE": -31.6}, {"member": "Pd3Sn (Pm-3m)", "r²SCAN": 59.7, "PBEsol": 30.1, "RPBE": 89.5}, {"member": "Pt3Sn (Pm-3m)", "note": "Its lattice has imaginary harmonic phonons at 295 K in r²SCAN, PBEsol and RPBE, of up to 2.2i meV. Whether the real crystal keeps this structure wasn't calculated. In PBEsol the program warned that its phonons hadn't converged with their meshes. There's no value in r²SCAN, PBEsol and RPBE."}], "agreement": {"margin": 0.05, "all methods": {"on_each_member's_sign": {"agree": 2, "disagree": 0}, "on_each_pair's_order": {"agree": 1, "disagree": 0}}, "PBEsol against r²SCAN": {"on_each_member's_sign": {"agree": 2, "disagree": 0}, "on_each_pair's_order": {"agree": 1, "disagree": 0}, "mean_difference": -15.9, "mean_absolute_difference_as_percent_of_the_mean_size": 39.5, "mean_absolute_difference_in_changes_between_members_as_percent_of_their_mean_size": 34.3}, "RPBE against r²SCAN": {"on_each_member's_sign": {"agree": 2, "disagree": 0}, "on_each_pair's_order": {"agree": 1, "disagree": 0}, "mean_difference": 9.35, "mean_absolute_difference_as_percent_of_the_mean_size": 51.0, "mean_absolute_difference_in_changes_between_members_as_percent_of_their_mean_size": 51.0}}}, {"quantity": "the transverse magnetoresistance at 295 K, in 10 T and for a path of 10 nm, in %", "methods_and_checks": ["Plane-wave PAW DFT, on perfect crystals at zero pressure, some of which may really be disordered, or stable only at another pressure or temperature. The main method is r²SCAN. Every method takes the main one's 0 K lattice. The transport is semiclassical, and the scattering isn't calculated: all states are assumed to have equal paths. It's a mean over three axes at right angles, and has no lab check."], "members": [{"member": "Ni3Sn (Pm-3m)", "note": "In HSE06 the program warned of a possible lower state, with a gap or unpaired spins, though true metals can get that warning too. None was searched for.", "r²SCAN": 1.2, "PBEsol": 1.4, "LAK": 0.91, "HSE06": 1.9, "r²SCAN with spin–orbit coupling": 1.2}, {"member": "Pd3Sn (Pm-3m)", "r²SCAN": 2.8, "PBEsol": 3.2, "LAK": 2.2, "HSE06": 2.3, "r²SCAN with spin–orbit coupling": 2.3}, {"member": "Pt3Sn (Pm-3m)", "note": "Its lattice has imaginary harmonic phonons at 295 K in r²SCAN, PBEsol and RPBE, of up to 2.2i meV. Whether the real crystal keeps this structure wasn't calculated. In PBEsol the program warned that its phonons hadn't converged with their meshes.", "r²SCAN": 0.85, "PBEsol": 0.84, "LAK": 0.87, "HSE06": 0.95, "r²SCAN with spin–orbit coupling": 1.5}], "agreement": {"margin": 0.01, "all methods": {"on_each_member's_sign": {"agree": 3, "disagree": 0}, "on_each_pair's_order": {"agree": 2, "disagree": 1}}, "PBEsol against r²SCAN": {"on_each_member's_sign": {"agree": 3, "disagree": 0}, "on_each_pair's_order": {"agree": 3, "disagree": 0}, "mean_difference": 0.197, "mean_absolute_difference_as_percent_of_the_mean_size": 12.6, "mean_absolute_difference_in_changes_between_members_as_percent_of_their_mean_size": 21.0}, "LAK against r²SCAN": {"on_each_member's_sign": {"agree": 3, "disagree": 0}, "on_each_pair's_order": {"agree": 3, "disagree": 0}, "mean_difference": -0.29, "mean_absolute_difference_as_percent_of_the_mean_size": 18.8, "mean_absolute_difference_in_changes_between_members_as_percent_of_their_mean_size": 31.8}, "HSE06 against r²SCAN": {"on_each_member's_sign": {"agree": 3, "disagree": 0}, "on_each_pair's_order": {"agree": 3, "disagree": 0}, "mean_difference": 0.1, "mean_absolute_difference_as_percent_of_the_mean_size": 26.8, "mean_absolute_difference_in_changes_between_members_as_percent_of_their_mean_size": 61.5}, "r²SCAN with spin–orbit coupling against r²SCAN": {"on_each_member's_sign": {"agree": 3, "disagree": 0}, "on_each_pair's_order": {"agree": 2, "disagree": 1}, "mean_difference": 0.05, "mean_absolute_difference_as_percent_of_the_mean_size": 23.7, "mean_absolute_difference_in_changes_between_members_as_percent_of_their_mean_size": 59.0}}}]}